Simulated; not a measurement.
{"material": "amorphous Al₁O₀.₆N₀.₆ on 4H-SiC", "family": "amorphous insulators on GaN and silicon carbide", "design": {"channel": "4H-SiC", "host": "Al", "guest": null, "share": 0.1, "nitrogen": 0.5}, "what": "band alignment of amorphous Al₁O₀.₆N₀.₆ on 4H-SiC(0001)", "method": "The line-up is the mean of 10 stacks in r²SCAN, and the insulator's edges are the median of 6 vibrating cells in dielectric-dependent PBE0. All were quenched with the learned potential PET-MAD. The channel's edges are HSE06's, with spin–orbit coupling. The code is our DFT code, but for the channel's lattice and spin–orbit shift and the permittivity, which are VASP's. The interfaces are abrupt, with no interlayer. A stack has a gap if r²SCAN gives it over 0.3 eV at its one k-point. The others are averaged in, and the barriers are unsound if they are the majority. VASP is version 6.6.1, in our patched build r9 for the channel, and our patched build r10 for the permittivity. Stacks and cells of the glass are tested by their structures, with limits of our own, and those that fail are left out of the means. A stack fails if no chain of bonds leads through its insulator, if it holds a molecule of N₂, or if it partly crystallised. A cell of the glass fails for either of the last two reasons, and also counts as partly crystallised if neighbouring cations' bond-order vectors q₆ overlap by over 0.5 on average. One with a bond between two anions is also run in r²SCAN on 2×2×2 k-points, and fails unless it has a gap of at least 0.5 eV there. Any that fail several tests are counted under only one. The method's own check against measurements was made without these tests. PET-MAD gives forces in two ways, as the gradient of its energy and by a quicker direct prediction, which needn't agree with it. The glass alone was quenched with the gradient. The stacks, and the glasses in the method's own check against measurements, were quenched with the direct forces. On average, the middles of the stacks' films are 96% as dense as the glass. The optical permittivity is from r²SCAN in VASP.", "check_against_measurements": {"summary": "Barriers for holes were compared with 18 photoemission values from three groups, mostly of simple oxides on GaN. A change of insulator within one group's values was 0.63 eV off, against 1.03 eV for predicting no change, but among the metal oxides alone it was hardly better than predicting no change. Barriers for electrons failed the same check (1.6 eV off, no better than no change), and oxynitrides, the interface's own dipole and the other properties are unchecked.", "properties": {"barrier for holes": {"bar": "missed, with an error in a change of 0.63 eV, where 0.5 was allowed and predicting no change gives 1.03", "least_change_taken_as_resolved": "0.65 eV"}}, "failed": {"barrier for electrons": "an error in a change of 1.63 eV, against a bar of 0.50 and 1.60 for predicting no change"}}, "known_limit": "Against 12 measured cases on GaN and SiC, ten of this method's conduction edges were within about 0.8 eV, as often high as low. MgO's was about 3 eV too low, and that of an oxide of Al and Ti 1.5 eV too high. So a change in the barrier for electrons between insulators was no better than predicting none.", "caveats": ["By our own rule, a cell is partly crystallised if its cations' strongest Bragg peak is over half a perfect crystal's. Glassy ones have 0.15 to 0.4 of it, and some lie between.", "The hybrid's gaps of these glasses can miss those of real films by about 2 eV either way. Silica's is 9.9 eV against a measured 8.9 (Afanas'ev and Stesmans, 2000), and MgO's barriers on GaN are 2.3 eV for holes and 0.1 for electrons, against a measured 1.2 and 2.8 (Supardan and colleagues, 2019)."], "against_photoemission": "This very pair wasn't compared. In the check's Al₂O₃ on 4H-SiC, the insulator's conduction edge over the channel's valence edge is 0.82 eV below one group's measured value, and the barrier for holes is 0.71 eV above one group's measured value. Nitrogen moves the valence edge, and this design may miss by another amount.", "percent_of_stacks_with_a_gap": 100.0, "channel_gap_ev": 3.137, "values": {"electron_barrier_ev": 0.449, "hole_barrier_ev": 1.412, "insulator_gap_ev": 4.999, "density_g_cm3": 3.007, "optical_permittivity": 3.534}, "standard_errors_of_sampling": {"electron_barrier_ev": 0.162, "hole_barrier_ev": 0.169, "insulator_gap_ev": 0.116, "density_g_cm3": 0.029, "optical_permittivity": 0.027}, "tests_of_the_structures": {"stacks": {"calculated": 10, "passed": 10}, "cells_of_the_glass": {"calculated": 6, "passed": 6}}, "definitions": "The barrier for holes is the channel's valence edge less the insulator's, and that for electrons is the insulator's conduction edge less the channel's. By our own rule, the glass's valence edge passes over one filled level for every 20 anions, which in oxides usually puts it 0.2 to 0.7 eV under the highest, and with nitrogen can put it further. Its conduction edge passes over up to as many empty levels that are spread over fewer than ten atoms.", "run_times": ["r²SCAN and HSE06 on the channel's crystal in our DFT code (8 atoms): 8 s on 16 vCPUs (Intel Xeon).", "melt and quench of the insulator on the channel with PET-MAD, 10 runs (303 atoms): 832 to 2,089 s each on 16 vCPUs (AMD EPYC, Intel Xeon).", "r²SCAN relaxation of the stack in our DFT code, 10 runs (399 atoms): 154 to 648 s each on 16 vCPUs (AMD EPYC, Intel Xeon).", "melt, quench and vibrations of the glass with PET-MAD, on its energy's gradient, 6 runs (132 atoms): 3,663 to 5,017 s each on 4 vCPUs (Intel Xeon).", "r²SCAN relaxation of the glass in our DFT code, 6 runs (132 atoms): 74 to 415 s each on 16 vCPUs (AMD EPYC, Intel Xeon).", "levels of the glass in our DFT code, once with HSE06 and twice with dielectric-dependent PBE0, 6 runs (132 atoms): 124 to 283 s each on 16 vCPUs (AMD EPYC)."]}